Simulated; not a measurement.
{"formula": "Pb3Zr2TiO9", "space_group": "P3m1", "property": "effective masses", "method": {"name": "r²SCAN without spin–orbit coupling or phonons, as the bare bands' conductivity masses, averaged over each edge's carriers at 300 K", "program": "The DFT code and BoltzTraP2 26.3.1", "known_error": "Without spin–orbit coupling, masses in compounds of Tl, Pb, Bi, Po or At can be far off, and in our tests on two lead chalcogenides were about four times the measured ones or more."}, "notes": ["A carrier's mass is the harmonic mean over directions.", "The distance to the next band is the least at one k-point, among the states within 0.1 eV of the edge.", "Spin–orbit coupling on its heavy atoms can change the masses markedly.", "Coordinates of k are in the reciprocal axes of the conventional cell.", "The remaining notes are on the crystal's structure and ground state.", "In a wide-gap oxide of Ti, V, Nb, Ta, Mo or W, the gap in r²SCAN is typically 0 to 15% below the measured edge of absorption, by our tests.", "With spin–orbit coupling a gap in r²SCAN is usually too narrow, so it needn't be nearer the real one than the gap without."], "caution": "Some of these results are doubtful; see the notes after them.", "structure": {"cell": {"a": 5.787, "c": 7.201}, "sites": [["Pb", "1a", 0, 0, 0], ["Pb", "1b", "1/3", "2/3", 0.3345], ["Pb", "1c", "2/3", "1/3", 0.6543], ["Zr", "1a", 0, 0, 0.535], ["Zr", "1b", "1/3", "2/3", 0.88], ["Ti", "1c", "2/3", "1/3", 0.2056], ["O", "3d", 0.1593, 0.8407, 0.7409], ["O", "3d", 0.4997, 0.5003, 0.0823], ["O", "3d", 0.8225, 0.1775, 0.3996]], "relaxed_in": "r²SCAN", "starting_structure": "a calculated one from the Materials Project"}, "values": {"electron_mass_mₑ": 2.1, "electron_masses_by_direction_mₑ": {"in the ab plane": 2.0, "along c": 2.3}, "electron_density_of_states_mass_mₑ": 4.6, "effective_density_of_conduction_states_at_300_K_per_cm3": 2.5e+20, "conduction_bottom_at": "Γ", "distance_to_the_next_conduction_band_eV": 0.0, "hole_mass_mₑ": 0.82, "hole_masses_by_direction_mₑ": {"in the ab plane": 0.76, "along c": 0.96}, "hole_density_of_states_mass_mₑ": 2.2, "effective_density_of_valence_states_at_300_K_per_cm3": 8e+19, "valence_top_at": "L", "distance_to_the_next_valence_band_eV": 0.42}, "ground_state": {"method": "r²SCAN", "program": "dft", "energy_above_hull_meV_per_atom": 36, "magnetic_order": "none"}, "notes_on_the_results": {"notes": ["Two bands meet at the conduction bottom.", "HSE06 puts the conduction bottom at L, so the electrons' masses may differ from these.", "With spin–orbit coupling the conduction bottom is at a point near k = (0.49, 0.02, 0.5), so the electrons' masses may differ from these.", "The remaining notes are on the crystal's structure and ground state.", "Another structure of this formula, one from the Materials Project in space group Cm, lies 9 meV per atom below the crystal."]}, "run_times": {"this_property": ["r²SCAN single point with band energies, 2 runs (15 atoms, 4×4×4 k-mesh): 9 s (bands at 1 k-point) and 16 s (bands at 38 k-points) on 4 vCPUs (AMD EPYC).", "r²SCAN single point with band energies, 5 runs (15 atoms, 4×4×4 k-mesh): from 12 s (bands at 161 k-points) to 21 s (bands at 320 k-points) on 16 vCPUs (AMD EPYC), summing to 88 s.", "BoltzTraP2, band interpolation and Boltzmann transport (15 atoms, 6 bands, 650 irreducible k-points): 29 s on 4 vCPUs (AMD EPYC).", "Together these used 27 vCPU-minutes."]}}